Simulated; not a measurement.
{"formula": "FeTiO3", "space_group": "P1", "property": "the gap and the moments in a hybrid functional", "method": {"name": "a hybrid functional, starting from the crystal as relaxed in r²SCAN+U (U = 2.5 eV on Fe and 1.4 eV on Ti)", "program": "dft", "settings": {"hybrid": "B3LYP"}, "run_in": "B3LYP", "as_run": ["The DFT code calculated the crystal as relaxed in r²SCAN+U, with no atom moved and in its magnetic order, in B3LYP, which has 20% exact exchange at every range, with parameters fitted to molecules."], "in_general": "Bands and any moments are made self-consistent in the hybrid from the ground state's magnetic order, with atoms held and without spin–orbit coupling. The less a crystal screens, the more exact exchange it needs. In our tests against 125 nonmagnetic solids' measured gaps, HSE06 was mostly nearer where PBE0 gave under 5 eV, which averaged 0.5 too wide. PBE0 was nearer above. Beyond 6.5 eV both fell short. The DFT code gives the levels and the moments, and our own scripts find the band edges among them."}, "notes": ["The DFT code calculated the crystal as relaxed in r²SCAN+U, with no atom moved and in its magnetic order, in B3LYP, which has 20% exact exchange at every range, with parameters fitted to molecules."], "structure": {"cell": {"a": 5.078, "b": 5.108, "c": 5.515, "alpha": 116.76, "beta": 90.01, "gamma": 119.75}, "sites": [["Fe", "1a", 0, 0, 0], ["Fe", "1a", 0.2949, 0.5789, 0.8706], ["Ti", "1a", 0.501, 0.9979, 0.497], ["Ti", "1a", 0.7912, 0.5811, 0.374], ["O", "1a", 0.0818, 0.7764, 0.1919], ["O", "1a", 0.2027, 0.8017, 0.6663], ["O", "1a", 0.426, 0.5145, 0.2059], ["O", "1a", 0.585, 0.4562, 0.6677], ["O", "1a", 0.6946, 0.1242, 0.2058], ["O", "1a", 0.8633, 0.0686, 0.6753]], "relaxed_in": "r²SCAN+U (U = 2.5 eV on Fe and 1.4 eV on Ti)", "starting_structure": "a measured one from the Crystallography Open Database"}, "values": {"band_gap_by_B3LYP_in_eV": 2.74}, "notes_on_the_results": {"notes": ["Band gap (B3LYP): 2.74 eV, indirect. The least direct gap is 2.82 eV. That is in the zone of the magnetic cell, which is twice as large as the crystal's primitive cell and folds its bands. r²SCAN+U's own gap is 1.99 eV, and its least direct gap is 2.05 eV.", "Moments in B3LYP: Fe1 3.40 (3.42 before), Fe2 3.39 (3.41 before) μB, with a net moment of 0.00 μB per formula unit."]}, "run_times": {"this_calculation": ["B3LYP single point with band energies (20 atoms, 32 k-points, bands at 1 k-point, spin-polarised): 4.6 min on 16 vCPUs (AMD EPYC)."]}}